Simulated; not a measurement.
{"formula": "ZnGeN2", "space_group": "I-42d", "property": "surface energy and band edges", "of": {"face": "(1 1 2)", "terminations": ["N, with N at 0.17 Å and ZnGe at 0.73 Å beneath it as cut", "ZnGe, with N at 0.56 Å beneath it as cut"]}, "method": {"name": "r²SCAN on a slab", "program": "dft"}, "notes": ["The cut breaks 5.7 Ge–N (1.86 Å) and 5.7 Zn–N (2.03 Å) bonds per nm², for the two new faces together.", "The slab's two sides differ, so its energy and stress are their means, and any pair of numbers is in the order of the terminations.", "The slab is bare and stoichiometric. A learned potential (PET-OMat) chose its cut.", "The remaining notes are on the crystal's structure and ground state.", "The gap in r²SCAN is typically 20 to 30% too narrow, by our tests."], "caution": "Some of these results are doubtful; see the notes after them.", "structure": {"cell": {"a": 4.552, "c": 8.742}, "sites": [["Zn", "4a", 0, 0, 0], ["Ge", "4b", 0, 0, 0.5], ["N", "8d", 0.2823, 0.25, 0.125]], "relaxed_in": "r²SCAN", "starting_structure": "a calculated one from the Alexandria database", "slab": {"atoms": 48, "thickness_A": 15.6, "surface_cell": {"a": 5.43, "b": 6.44, "gamma": 90.0}}}, "values": {"mean_surface_energy_J_per_m2": null, "ionisation_energy_eV": null, "electron_affinity_eV": null}, "ground_state": {"method": "r²SCAN", "program": "dft", "energy_above_hull_meV_per_atom": 6, "magnetic_order": "none"}, "notes_on_the_results": {"notes": ["As cut, the slab has an electric field inside, from a polar cut or from charge that passes between its sides, and it wasn't relaxed. Another termination of this face needn't have one. Such a field tilts a slab's levels, and makes its energy depend on its thickness. So its figures are unreliable, and none is given as a value.", "The remaining notes are on the crystal's structure and ground state.", "The crystal lies 6 meV per atom above another structure of this formula, a measured one (COD 1528213) in space group Pna2_1."], "on_the_method": {"known_error": "None applies, since it gives no value."}}, "run_times": {"this_property": ["The learned potential PET-OMat, first guess at the structure, which DFT may not use (8 atoms): 8 s on 4 vCPUs (Intel Xeon).", "The learned potential PET-OMat, screening and relaxations of candidate slabs, 4 runs (at most 128 atoms): from 43 s (1 face) to 7.2 min (13 faces) on 16 vCPUs, summing to 11 min.", "r²SCAN relaxation in a fixed cell, 5 runs (cell with vacuum): from 10 s (32 atoms, 9 k-points, 4 steps) to 97 s (80 atoms, 32 k-points, 4 steps) on 16 vCPUs (AMD EPYC), summing to 3.4 min.", "r²SCAN single point, 10 runs: from 8 s (8 atoms, 128 k-points) to 1.8 min (8 atoms, 2,340 k-points) on 4 vCPUs (AMD EPYC), summing to 6.1 min.", "r²SCAN single point, 13 runs: from 20 s (40 atoms, 25 k-points, cell with vacuum) to 4.1 min (80 atoms, 72 k-points, cell with vacuum) on 16 vCPUs (AMD EPYC), summing to 15 min.", "r²SCAN single point with band energies, 2 runs (cell with vacuum): 56 s (48 atoms, 16 k-points, bands at 38 k-points) and 3.0 min (80 atoms, 72 k-points, bands at 18 k-points) on 16 vCPUs (AMD EPYC).", "r²SCAN single point with band energies, 2 runs (8 atoms, bands at 1 k-point): 5 s (75 k-points) and 6 s (5×5×5 k-mesh) on 4 vCPUs (AMD EPYC).", "HSE06 single point (8 atoms, 5×5×5 k-mesh): 7 s on 16 vCPUs (AMD EPYC).", "HSE06 single point, 2 runs (cell with vacuum): 39 s (32 atoms, 9 k-points) and 3.1 min (48 atoms, 15 k-points) on 16 vCPUs (AMD EPYC).", "Together these used 10 vCPU-hours.", "These runs were for 6 cuts of its faces together."]}}